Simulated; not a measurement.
{"title": "Infrared bands before and after a step. Neutral ligand's displacement, on β-Si₃N₄(0001) with 6.0 NH₂ and 6.0 NH per nm²: a surface N displaces CO from Mo(CO)₆", "sort": "neutral ligand's displacement", "process": "Steps of this sort occur in a precursor's half-cycle of atomic layer deposition. These molecules and this surface are one of many combinations that were calculated for comparison, and need not be a working process.", "equation": "Mo(CO)₆ → Mo(CO)₅* + CO", "notation": "A star marks what is bound to the surface. CO is carbonyl.", "surface": "β-Si₃N₄(0001) with 6.0 NH₂ and 6.0 NH per nm²", "molecules": ["Mo(CO)₆, hexacarbonylmolybdenum", "CO, carbon monoxide"], "series": [{"series": "on several surfaces: a surface X displaces CO from Mo(CO)₆", "what_changes": "the surface", "here": "β-Si₃N₄(0001) with 6.0 NH₂ and 6.0 NH per nm²"}, {"series": "on β-Si₃N₄(0001) with 6.0 NH₂ and 6.0 NH per nm²: a surface N displaces CO from M(CO)₆", "what_changes": "the central atom M", "here": "Mo"}], "method": {"structures": "The slab was cut from the bulk crystal, with five atomic planes. Its lowest layers are held at the bulk's places, and their cut bonds are capped with H. Its top was annealed with the learned potential PET-MAD-S 1.6, and r²SCAN+rVV10 then chose among several forms. The cell has r²SCAN+rVV10's own lattice constants. The crystal's own narrow channels run straight through the slab, to its held back. A learned potential (or in a few steps a rule) proposed the step's product, and r²SCAN+rVV10 in our DFT code relaxed it and the surface before the step. Lower forms may exist. The periodic cell is 13.16 by 13.16 Å at 120°, with about 10 Å of vacuum along z. For this record each method relaxed all but the 60 held atoms again, in that same cell, by our quasi-Newton optimiser on VASP's forces, to 0.015 eV/Å unless a doubt says otherwise.", "dft": "Plane-wave PAW DFT in VASP 6.6.1, with a cutoff of 520 eV, the Γ point alone, Gaussian smearing of 0.01 eV, a dipole correction, and no spin unless a note says so. A value is r²SCAN+rVV10's unless it names another method.", "vibrations": "Each method's force constants are from central differences of its forces, at ±0.03 Å, or ±0.015 Å for an H on C, N, O, F or another H. Only the atoms whose positions are listed move: the added and the reacting groups, some other groups whose bond to H the step stretches, shortens or turns, and some of the atoms that hold them. The others are held in place, and atoms that a translation of the slab relates share their constants.", "bands": "A band gathers nearby modes with one assignment, and gives their summed intensity and their mean wavenumber, weighted by the intensities of r²SCAN+rVV10's modes. Another method's modes, and those with every moving H replaced by D, are matched by overlap, and left out where that is poor. Modes under 300 cm⁻¹ aren't given, nor the slab's own, nor most that are dark because like groups move out of phase. A band's coupling is the kinetic energy that the held neighbours would have as free masses, as a share of its own. It's stated from 4%, where the band is less sure, and the band is left out from 8%, or from 30% for a ligand's own motion. Some that are given still lie among the slab's own phonons, and would mix with them.", "assignments": "Our code makes the assignments, by each bond's share of the potential energy and the bends' kinetic energies. Shares are rough for bends, and for bonds in a ring or a bridge, so a name with a share under half is unsure too. “On” lists a group's bonded neighbours, and a dash says nothing of a bond's order. Symmetric and antisymmetric compare a bridge's bonds to like atoms, and otherwise the like bonds of the atom that is named first. A skeletal bend changes the directions of the named atom's bonds to heavy atoms. Its share is scaled down above 1100 cm⁻¹, where such motion is mostly recoil. A group is called hydrogen-bonded if its H points towards a C, N, O or F within 2.2 Å, and weakly so within 2.6 Å. Those limits are 2.3 and 2.9 Å for a heavier chalcogen or halogen, and 1.8 and 2.05 Å for a hydride. A force constant is the Cartesian one between the bond's two atoms, along the bond, and not a valence one.", "intensities": "An intensity is the usual double-harmonic one, per mole of cells, for only the named directions of the field. The normal one is from the slope of the whole cell's dipole, so it includes the slab's screening, and is that for a field in the vacuum. That slope is found from the forces in fields of ±0.1 V/Å in PBEsol, and otherwise from the displacements. The in-plane one sums both directions, from PBEsol's Born charges by perturbation theory, with no dipole correction. These are rough on so few k-points, and what their sum misses zero by is taken off the slab's own heavy atoms.", "anharmonicity": "“With anharmonicity” is an estimate for stretches of H, which takes each bond as a Morse oscillator whose exponent is from DFT's forces at ±0.06 Å, with one exponent for all of a carbon's H. It's rough for hydrogen-bonded groups."}, "known_errors": ["Against 27 measured bands of groups on oxides and nitrides, mostly as powders or films, r²SCAN+rVV10's wavenumbers (with anharmonicity for stretches of H, and otherwise harmonic) are a median 1.5% off, or 27 cm⁻¹, with 11 too high. 25 are within 6%, and the worst is 9% off. Of 24 differences of 20 cm⁻¹ or more between like bands, 19 have the right sign, and their median error is 60%. 2 more measured bands couldn't be matched with a calculated one. 1 hadn't finished, and couldn't turn the verdict. That missed our marks, which were a median of 2.5%, nine in ten within 6%, four signs in five, and differences to 50%.", "Intensities weren't checked on surfaces. In 21 measured bands of 8 small gases, r²SCAN+rVV10's are a median 18% off, and lie between 0.7 and 1.6 times the measured ones, which are themselves unsure by 10 to 20%.", "The former's intensities of over 10 km/mol changed by a median of under 1% (at most 87%).", "The former's intensities of over 10 km/mol changed by a median 3% (at most 25%).", "Wavenumbers are unscaled, and are for this one structure at rest, with its periodic images moving in phase. Overtones, Fermi resonances, line widths, temperature, other conformers and sites, and coupling to groups that are held are all left out."], "before_the_step": {"moving_atoms": "Si₅N₇H₁₂", "modes_given": "30 of 72", "bands": [{"assignment": "antisymmetric N–H stretch of weakly hydrogen-bonded NH₂ on Si", "at": "N134 N143 N151 N152 N153", "modes": 5, "harmonic_per_cm": {"r²SCAN+rVV10": 3600, "rev-vdW-DF2": 3491, "PBEsol": 3509}, "with_anharmonicity_per_cm": 3441, "harmonic_with_D_per_cm": 2654, "bond_Å": {"r²SCAN+rVV10": 1.011, "rev-vdW-DF2": 1.021, "PBEsol": 1.023}, "force_constant_eV_per_Å2": 41.8, "hydrogen_bond": "2.24 Å from H to N"}, {"assignment": "symmetric N–H stretch of weakly hydrogen-bonded NH₂ on Si", "at": "N134 N143 N151 N152 N153", "modes": 5, "harmonic_per_cm": {"r²SCAN+rVV10": 3499, "rev-vdW-DF2": 3392, "PBEsol": 3366}, "with_anharmonicity_per_cm": 3340, "harmonic_with_D_per_cm": 2529, "normal_intensity_km_per_mol": {"r²SCAN+rVV10": 0.0, "rev-vdW-DF2": 0.2, "PBEsol": 11}, "bond_Å": {"r²SCAN+rVV10": 1.011, "rev-vdW-DF2": 1.021, "PBEsol": 1.023}, "force_constant_eV_per_Å2": 41.8, "hydrogen_bond": "2.24 Å from H to N"}, {"assignment": "N–H stretch of weakly hydrogen-bonded NH on two Si", "at": "N98 N101", "modes": 2, "harmonic_per_cm": {"r²SCAN+rVV10": 3394, "rev-vdW-DF2": 3260, "PBEsol": 3161}, "with_anharmonicity_per_cm": 3222, "harmonic_with_D_per_cm": 2479, "bond_Å": {"r²SCAN+rVV10": 1.021, "rev-vdW-DF2": 1.032, "PBEsol": 1.04}, "force_constant_eV_per_Å2": 38.1, "hydrogen_bond": "2.24 Å from H to N"}, {"assignment": "scissor of NH₂ on Si", "at": "N134 N143 N151 N152 N153", "modes": 5, "harmonic_per_cm": {"r²SCAN+rVV10": 1532, "rev-vdW-DF2": 1482, "PBEsol": 1445}, "range_per_cm": [1523, 1535], "by_field_per_cm": {"normal": 1535, "in_plane": 1525}, "harmonic_with_D_per_cm": 1151}, {"assignment": "bend of NH on two Si", "at": "N98 N101", "modes": 2, "harmonic_per_cm": {"r²SCAN+rVV10": 1215, "rev-vdW-DF2": 1191, "PBEsol": 1189}, "range_per_cm": [1210, 1227], "by_field_per_cm": {"normal": 1226, "in_plane": 1215}}, {"assignment": "antisymmetric Si–N stretch of NH on two Si", "at": "N101", "coupling_percent": 5, "modes": 1, "harmonic_per_cm": {"r²SCAN+rVV10": 949, "rev-vdW-DF2": 926, "PBEsol": 931}, "bond_Å": {"r²SCAN+rVV10": 1.709, "rev-vdW-DF2": 1.718, "PBEsol": 1.718}, "force_constant_eV_per_Å2": 20.4}, {"assignment": "rock of NH₂ on Si", "at": "N134 N143 N151 N152 N153", "modes": 5, "harmonic_per_cm": {"r²SCAN+rVV10": 882, "rev-vdW-DF2": 867, "PBEsol": 876}, "range_per_cm": [872, 909], "by_field_per_cm": {"normal": 894, "in_plane": 882}, "harmonic_with_D_per_cm": 706}, {"assignment": "Si–N stretch of NH₂ on Si", "at": "N134 N143 N151 N152 N153", "mixed_with": "motion of the slab's own bonds (14%)", "modes": 5, "harmonic_per_cm": {"r²SCAN+rVV10": 835, "rev-vdW-DF2": 810, "PBEsol": 824}, "range_per_cm": [825, 848], "by_field_per_cm": {"normal": 847, "in_plane": 833}, "harmonic_with_D_per_cm": 793, "bond_Å": {"r²SCAN+rVV10": 1.728, "rev-vdW-DF2": 1.741, "PBEsol": 1.732}, "force_constant_eV_per_Å2": 20.2}], "strongest_left_out_for_their_coupling": ["wag of NH₂ on Si", "torsion of NH₂ on Si", "bend of NH on two Si", "symmetric Si–N stretch of NH on two Si", "antisymmetric Si–N stretch of NH on two Si", "skeletal bend at NH on two Si"], "agreement": "rev-vdW-DF2's wavenumbers lie a mean 2.8% below r²SCAN+rVV10's, and it agrees on the order of 5 of 5 pairs of bands 20 to 200 cm⁻¹ apart. PBEsol's wavenumbers lie a mean 3.1% below r²SCAN+rVV10's, and it agrees on the order of 5 of 5 pairs of bands 20 to 200 cm⁻¹ apart."}, "after_the_step": {"moving_atoms": "MoSi₅C₅H₁₂N₇O₅", "modes_given": "43 of 105", "bands": [{"assignment": "antisymmetric N–H stretch of weakly hydrogen-bonded NH₂ on Si", "at": "N143", "modes": 1, "harmonic_per_cm": {"r²SCAN+rVV10": 3637, "rev-vdW-DF2": 3529, "PBEsol": 3531}, "with_anharmonicity_per_cm": 3480, "harmonic_with_D_per_cm": 2683, "bond_Å": {"r²SCAN+rVV10": 1.009, "rev-vdW-DF2": 1.018, "PBEsol": 1.02}, "force_constant_eV_per_Å2": 42.8, "hydrogen_bond": "2.35 Å from H to N or O"}, {"assignment": "antisymmetric N–H stretch of hydrogen-bonded NH₂ on Si", "at": "N152", "modes": 1, "harmonic_per_cm": {"r²SCAN+rVV10": 3611, "rev-vdW-DF2": 3501, "PBEsol": 3495}, "with_anharmonicity_per_cm": 3455, "harmonic_with_D_per_cm": 2659, "bond_Å": {"r²SCAN+rVV10": 1.01, "rev-vdW-DF2": 1.02, "PBEsol": 1.022}, "force_constant_eV_per_Å2": 42.0, "hydrogen_bond": "2.22 Å from H to N or O"}, {"assignment": "antisymmetric N–H stretch of weakly hydrogen-bonded NH₂ on Si", "at": "N151", "modes": 1, "harmonic_per_cm": {"r²SCAN+rVV10": 3600, "rev-vdW-DF2": 3492, "PBEsol": 3497}, "with_anharmonicity_per_cm": 3442, "harmonic_with_D_per_cm": 2653, "bond_Å": {"r²SCAN+rVV10": 1.011, "rev-vdW-DF2": 1.021, "PBEsol": 1.023}, "force_constant_eV_per_Å2": 41.8, "hydrogen_bond": "2.41 Å from H to N or O"}, {"assignment": "antisymmetric N–H stretch of NH₂ on Si", "at": "N153", "modes": 1, "harmonic_per_cm": {"r²SCAN+rVV10": 3576, "rev-vdW-DF2": 3467, "PBEsol": 3489}, "with_anharmonicity_per_cm": 3419, "harmonic_with_D_per_cm": 2633, "normal_intensity_km_per_mol": {"r²SCAN+rVV10": 0.5, "rev-vdW-DF2": 0.5, "PBEsol": 0.7}, "bond_Å": {"r²SCAN+rVV10": 1.013, "rev-vdW-DF2": 1.022, "PBEsol": 1.023}, "force_constant_eV_per_Å2": 41.5}, {"assignment": "symmetric N–H stretch of weakly hydrogen-bonded NH₂ on Si", "at": "N143 N151", "modes": 2, "harmonic_per_cm": {"r²SCAN+rVV10": 3516, "rev-vdW-DF2": 3409, "PBEsol": 3382}, "range_per_cm": [3504, 3534], "with_anharmonicity_per_cm": 3358, "harmonic_with_D_per_cm": 2541, "bond_Å": {"r²SCAN+rVV10": 1.01, "rev-vdW-DF2": 1.019, "PBEsol": 1.022}, "force_constant_eV_per_Å2": 42.3, "hydrogen_bond": "2.36 Å from H to N or O"}, {"assignment": "symmetric N–H stretch of hydrogen-bonded NH₂ on Si", "at": "N152", "modes": 1, "harmonic_per_cm": {"r²SCAN+rVV10": 3511, "rev-vdW-DF2": 3404, "PBEsol": 3364}, "with_anharmonicity_per_cm": 3352, "harmonic_with_D_per_cm": 2539, "bond_Å": {"r²SCAN+rVV10": 1.011, "rev-vdW-DF2": 1.02, "PBEsol": 1.024}, "force_constant_eV_per_Å2": 41.7, "hydrogen_bond": "2.19 Å from H to N or O"}, {"assignment": "symmetric N–H stretch of NH₂ on Si", "at": "N153", "modes": 1, "harmonic_per_cm": {"r²SCAN+rVV10": 3496, "rev-vdW-DF2": 3389, "PBEsol": 3406}, "with_anharmonicity_per_cm": 3338, "harmonic_with_D_per_cm": 2529, "normal_intensity_km_per_mol": {"r²SCAN+rVV10": 0.7, "rev-vdW-DF2": 0.9, "PBEsol": 0.6}, "bond_Å": {"r²SCAN+rVV10": 1.013, "rev-vdW-DF2": 1.023, "PBEsol": 1.024}, "force_constant_eV_per_Å2": 41.5}, {"assignment": "N–H stretch of hydrogen-bonded NH on two Si", "at": "N101", "share_percent": 74, "mixed_with": "N–H stretch of weakly hydrogen-bonded NH on two Si (23%)", "modes": 1, "harmonic_per_cm": {"r²SCAN+rVV10": 3473, "rev-vdW-DF2": 3326, "PBEsol": 3249}, "with_anharmonicity_per_cm": 3304, "harmonic_with_D_per_cm": 2539, "bond_Å": {"r²SCAN+rVV10": 1.014, "rev-vdW-DF2": 1.026, "PBEsol": 1.033}, "force_constant_eV_per_Å2": 39.9, "hydrogen_bond": "2.08 Å from H to N"}, {"assignment": "N–H stretch of weakly hydrogen-bonded NH on two Si", "at": "N98", "share_percent": 77, "mixed_with": "N–H stretch of hydrogen-bonded NH on two Si (23%)", "modes": 1, "harmonic_per_cm": {"r²SCAN+rVV10": 3467, "rev-vdW-DF2": 3362, "PBEsol": 3353}, "with_anharmonicity_per_cm": 3302, "harmonic_with_D_per_cm": 2532, "normal_intensity_km_per_mol": {"r²SCAN+rVV10": 0.1, "rev-vdW-DF2": 7.0, "PBEsol": 6.9}, "bond_Å": {"r²SCAN+rVV10": 1.016, "rev-vdW-DF2": 1.026, "PBEsol": 1.029}, "force_constant_eV_per_Å2": 39.8, "hydrogen_bond": "2.40 Å from H to N"}, {"assignment": "less bonded N–H stretch of hydrogen-bonded NH₂ on Mo and Si", "at": "N134", "modes": 1, "harmonic_per_cm": {"r²SCAN+rVV10": 3442, "rev-vdW-DF2": 3326, "PBEsol": 3302}, "with_anharmonicity_per_cm": 3283, "harmonic_with_D_per_cm": 2519, "normal_intensity_km_per_mol": {"r²SCAN+rVV10": 1.6, "rev-vdW-DF2": 0.1, "PBEsol": 7.5}, "bond_Å": {"r²SCAN+rVV10": 1.021, "rev-vdW-DF2": 1.031, "PBEsol": 1.035}, "force_constant_eV_per_Å2": 38.5, "hydrogen_bond": "2.43 Å from H to N"}, {"assignment": "N–H stretch of hydrogen-bonded NH₂ on Mo and Si", "at": "N134", "modes": 1, "harmonic_per_cm": {"r²SCAN+rVV10": 3323, "rev-vdW-DF2": 3198, "PBEsol": 3103}, "with_anharmonicity_per_cm": 3147, "harmonic_with_D_per_cm": 2413, "bond_Å": {"r²SCAN+rVV10": 1.025, "rev-vdW-DF2": 1.037, "PBEsol": 1.044}, "force_constant_eV_per_Å2": 35.8, "hydrogen_bond": "2.00 Å from H to N"}, {"assignment": "C–O stretch of CO on Mo", "at": "O162 O166 O168 O170 O172", "modes": 1, "harmonic_per_cm": {"r²SCAN+rVV10": 2125, "rev-vdW-DF2": 2063, "PBEsol": 2083}, "harmonic_with_D_per_cm": 2125, "bond_Å": {"r²SCAN+rVV10": 1.151, "rev-vdW-DF2": 1.161, "PBEsol": 1.16}, "force_constant_eV_per_Å2": 99.4}, {"assignment": "C–O stretch of CO on Mo", "at": "O162 O166 O168 O170 O172", "modes": 4, "harmonic_per_cm": {"r²SCAN+rVV10": 1989, "rev-vdW-DF2": 1932, "PBEsol": 1953}, "range_per_cm": [1974, 2030], "by_field_per_cm": {"normal": 2014, "in_plane": 1986}, "harmonic_with_D_per_cm": 1989, "bond_Å": {"r²SCAN+rVV10": 1.152, "rev-vdW-DF2": 1.161, "PBEsol": 1.16}, "force_constant_eV_per_Å2": 99.2}, {"assignment": "scissor of NH₂ on Mo and Si", "at": "N134", "modes": 1, "harmonic_per_cm": {"r²SCAN+rVV10": 1585, "rev-vdW-DF2": 1546, "PBEsol": 1527}, "harmonic_with_D_per_cm": 1164, "normal_intensity_km_per_mol": {"r²SCAN+rVV10": 1.0, "rev-vdW-DF2": 1.0, "PBEsol": 1.0}}, {"assignment": "scissor of NH₂ on Si", "at": "N143 N151 N152 N153", "modes": 4, "harmonic_per_cm": {"r²SCAN+rVV10": 1548, "rev-vdW-DF2": 1502, "PBEsol": 1472}, "range_per_cm": [1525, 1570], "harmonic_with_D_per_cm": 1159}, {"assignment": "bend of NH on two Si", "at": "N98 N101", "share_percent": 79, "mixed_with": "antisymmetric Si–N stretch of NH on two Si (19%)", "modes": 2, "harmonic_per_cm": {"r²SCAN+rVV10": 1168, "rev-vdW-DF2": 1145, "PBEsol": 1136}, "range_per_cm": [1161, 1191], "by_field_per_cm": {"normal": 1174, "in_plane": 1168}, "harmonic_with_D_per_cm": 1035}, {"assignment": "twist of NH₂ on Mo and Si", "at": "N134", "share_percent": 48, "mixed_with": "wag of NH₂ on Mo and Si (41%)", "modes": 1, "harmonic_per_cm": {"r²SCAN+rVV10": 1087, "rev-vdW-DF2": 1072, "PBEsol": 1091}}, {"assignment": "wag of NH₂ on Mo and Si", "at": "N134", "share_percent": 57, "mixed_with": "twist of NH₂ on Mo and Si (34%)", "modes": 1, "harmonic_per_cm": {"r²SCAN+rVV10": 1005, "rev-vdW-DF2": 990, "PBEsol": 987}}, {"assignment": "antisymmetric Si–N stretch of NH on two Si", "at": "N101", "share_percent": 69, "coupling_percent": 4, "modes": 1, "harmonic_per_cm": {"r²SCAN+rVV10": 932, "rev-vdW-DF2": 913, "PBEsol": 917}, "normal_intensity_km_per_mol": {"r²SCAN+rVV10": 1.4, "rev-vdW-DF2": 1.5, "PBEsol": 1.1}, "bond_Å": {"r²SCAN+rVV10": 1.709, "rev-vdW-DF2": 1.717, "PBEsol": 1.716}, "force_constant_eV_per_Å2": 20.4}, {"assignment": "rock of NH₂ on Si", "at": "N143 N151 N152 N153", "share_percent": 72, "modes": 4, "harmonic_per_cm": {"r²SCAN+rVV10": 878, "rev-vdW-DF2": 862, "PBEsol": 863}, "range_per_cm": [854, 895], "by_field_per_cm": {"normal": 870, "in_plane": 878}, "harmonic_with_D_per_cm": 714}, {"assignment": "Si–N stretch of NH₂ on Si", "at": "N143 N151 N152 N153", "share_percent": 75, "mixed_with": "motion of the slab's own bonds (15%)", "modes": 4, "harmonic_per_cm": {"r²SCAN+rVV10": 846, "rev-vdW-DF2": 819, "PBEsol": 832}, "range_per_cm": [823, 863], "harmonic_with_D_per_cm": 804, "bond_Å": {"r²SCAN+rVV10": 1.724, "rev-vdW-DF2": 1.738, "PBEsol": 1.731}, "force_constant_eV_per_Å2": 20.6}, {"assignment": "Si–N stretch of NH₂ on Mo and Si", "at": "N134", "share_percent": 80, "modes": 1, "harmonic_per_cm": {"r²SCAN+rVV10": 786, "rev-vdW-DF2": 758, "PBEsol": 774}, "bond_Å": {"r²SCAN+rVV10": 1.772, "rev-vdW-DF2": 1.787, "PBEsol": 1.778}, "force_constant_eV_per_Å2": 14.8}, {"assignment": "bend of NH on two Si", "at": "N101", "share_percent": 42, "mixed_with": "wag of NH₂ on Si (28%); torsion of NH₂ on Si (15%)", "coupling_percent": 5, "modes": 1, "harmonic_per_cm": {"r²SCAN+rVV10": 722, "rev-vdW-DF2": 711, "PBEsol": 732}}, {"assignment": "skeletal bend at C on Mo and O", "at": "C161 C165 C167 C171", "share_percent": 61, "mixed_with": "skeletal bend at Mo on five C and N (37%)", "modes": 1, "harmonic_per_cm": {"r²SCAN+rVV10": 489, "rev-vdW-DF2": 472, "PBEsol": 476}, "harmonic_with_D_per_cm": 489, "normal_intensity_km_per_mol": {"r²SCAN+rVV10": 0.0, "rev-vdW-DF2": 0.1, "PBEsol": 0.1}}, {"assignment": "Mo–C stretch of C on Mo and O", "at": "C169", "modes": 1, "harmonic_per_cm": {"r²SCAN+rVV10": 475, "rev-vdW-DF2": 469, "PBEsol": 485}, "harmonic_with_D_per_cm": 475, "normal_intensity_km_per_mol": {"r²SCAN+rVV10": 0.3, "rev-vdW-DF2": 0.1, "PBEsol": 0.0}, "in_plane_intensity_km_per_mol": {"PBEsol": 1.2}, "bond_Å": {"r²SCAN+rVV10": 1.982, "rev-vdW-DF2": 1.988, "PBEsol": 1.973}, "force_constant_eV_per_Å2": 11.8}, {"assignment": "Mo–C stretch of C on Mo and O", "at": "C161 C167", "share_percent": 68, "mixed_with": "torsion of NH₂ on Si (18%)", "coupling_percent": 13, "modes": 1, "harmonic_per_cm": {"r²SCAN+rVV10": 424, "rev-vdW-DF2": 421, "PBEsol": 433}, "harmonic_with_D_per_cm": 424, "normal_intensity_km_per_mol": {"r²SCAN+rVV10": 0.0, "rev-vdW-DF2": 1.4, "PBEsol": 1.1}, "bond_Å": {"r²SCAN+rVV10": 2.025, "rev-vdW-DF2": 2.029, "PBEsol": 2.014}, "force_constant_eV_per_Å2": 5.6}, {"assignment": "antisymmetric Mo–C stretch of C on Mo and O", "at": "C161 C165 C167 C171", "share_percent": 69, "coupling_percent": 19, "modes": 3, "harmonic_per_cm": {"r²SCAN+rVV10": 388, "rev-vdW-DF2": 386, "PBEsol": 404}, "range_per_cm": [382, 417], "harmonic_with_D_per_cm": 386, "normal_intensity_km_per_mol": {"r²SCAN+rVV10": 1.0, "rev-vdW-DF2": 3.2, "PBEsol": 0.8}, "bond_Å": {"r²SCAN+rVV10": 2.041, "rev-vdW-DF2": 2.044, "PBEsol": 2.027}, "force_constant_eV_per_Å2": 4.3}], "strongest_left_out_for_their_coupling": ["wag of NH₂ on Si", "skeletal bend at Mo on five C and N", "skeletal bend at C on Mo and O", "antisymmetric Si–N stretch of NH on two Si", "torsion of NH₂ on Si", "bend of NH on two Si"], "agreement": "rev-vdW-DF2's wavenumbers lie a mean 2.6% below r²SCAN+rVV10's, and it agrees on the order of 69 of 70 pairs of bands 20 to 200 cm⁻¹ apart. PBEsol's wavenumbers lie a mean 2.2% below r²SCAN+rVV10's, and it agrees on the order of 68 of 70 pairs of bands 20 to 200 cm⁻¹ apart."}, "difference_spectrum": {"about": "r²SCAN+rVV10's harmonic spectrum of the moving groups alone, after the step less before, for a field along the normal, with Gaussian lines 20 cm⁻¹ wide at half height. These are its largest peaks above 1050 cm⁻¹ that come from the bands given, each as the km/mol of one line of the same height. A band that only shifts makes a loss beside a gain, though one of the two can be too low or too weak to be listed. Gases aren't included. Nor are any groups that were held, whose intensities can change by as much or more, as an adsorbate screens or turns them.", "peaks": [{"per_cm": 3637, "mostly": "antisymmetric N–H stretch of weakly hydrogen-bonded NH₂ on Si"}, {"per_cm": 3613, "mostly": "antisymmetric N–H stretch of hydrogen-bonded NH₂ on Si"}, {"per_cm": 3473, "mostly": "N–H stretch of hydrogen-bonded NH on two Si"}, {"per_cm": 3395, "mostly": "N–H stretch of weakly hydrogen-bonded NH on two Si"}, {"per_cm": 3323, "mostly": "N–H stretch of hydrogen-bonded NH₂ on Mo and Si"}, {"per_cm": 2125, "mostly": "C–O stretch of CO on Mo"}, {"per_cm": 2015, "mostly": "C–O stretch of CO on Mo"}, {"per_cm": 1570, "mostly": "scissor of NH₂ on Si"}, {"per_cm": 1535, "mostly": "scissor of NH₂ on Si"}, {"per_cm": 1226, "mostly": "bend of NH on two Si"}, {"per_cm": 1161, "mostly": "bend of NH on two Si"}, {"per_cm": 1087, "mostly": "twist of NH₂ on Mo and Si"}], "held_groups": "By PBEsol's forces in fields of ±0.1 V/Å, and with each bond as a local mode, the held bonds' stretches' summed normal intensity goes from 172 to 148 km/mol for 15 N–H."}, "run_times": ["r²SCAN+rVV10 relaxation in VASP, after a rough warm-up in PBEsol, 2 runs (159 to 170 atoms): 837 to 5,579 s each on 32 vCPUs (AMD EPYC).", "r²SCAN+rVV10 force constants and dipole derivatives by finite differences in VASP, after a rough warm-up in PBEsol, 21 runs (159 to 170 atoms): 1,017 to 9,038 s each on 32 vCPUs (AMD EPYC, Intel Xeon).", "rev-vdW-DF2 relaxation in VASP, after a rough warm-up in PBEsol, 2 runs (159 to 170 atoms): 1,133 to 6,320 s each on 16 vCPUs (AMD EPYC, Intel Xeon).", "rev-vdW-DF2 force constants and dipole derivatives by finite differences in VASP, after a rough warm-up in PBEsol, 19 runs (159 to 170 atoms): 908 to 10,946 s each on 16 vCPUs (AMD EPYC, Intel Xeon).", "PBEsol relaxation in VASP, after a rough warm-up in PBEsol, 2 runs (159 to 170 atoms): 748 to 2,797 s each on 16 vCPUs (AMD EPYC).", "PBEsol force constants and dipole derivatives by finite differences in VASP, after a rough warm-up in PBEsol, 19 runs (159 to 170 atoms): 421 to 15,857 s each on 16 vCPUs (AMD EPYC, Intel Xeon).", "PBEsol Born charges by perturbation theory in VASP, after a rough warm-up in PBEsol, 2 runs (159 to 170 atoms): 1,952 to 4,056 s each on 16 vCPUs (AMD EPYC).", "PBEsol forces in two fields along the normal in VASP, after a rough warm-up in PBEsol, 2 runs (159 to 170 atoms): 367 to 734 s each on 16 vCPUs (AMD EPYC, Intel Xeon)."]}